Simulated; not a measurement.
{"formula": "Ti2V2Co", "space_group": "I4/mmm", "property": "magnetocrystalline anisotropy and orbital moments", "method": {"name": "r²SCAN with spin–orbit coupling, in the projected form, by second variation, summed by tetrahedra", "program": "dft", "known_error": "On 20 ferromagnetic metals in our tests, given their measured structures and orders, it had the measured easy direction for 16 and the anisotropy constant within a factor of two for 10, but another order can reverse its sign. r²SCAN has no unique form for spins that can tilt. On 60 random magnets with small cells, in the DFT code but with smearing, older PAW data and coarser k-meshes, the spin–orbit part in its multicollinear form, which we trust less, differed from the projected form's by a median of 21%, and had the other sign for 6. In the projected form, second variation came within 10% of self-consistent runs for 56 of the 58 of those that had both."}, "notes": ["The anisotropy is for 0 K, and includes the dipolar energy. We haven't tested the orbital moments against measurements.", "The remaining notes are on the crystal's structure and ground state.", "r²SCAN puts the magnetic metals Cr, Fe and Co too low in energy beside many of their compounds, so one that has been made can seem unstable, most of all where that element is among its competing phases.", "r²SCAN can give a metal moments that are too large, or that the real one lacks, and can choose the wrong order."], "caution": "The crystal's structure or ground state is in some doubt; see the notes after the results.", "values": {"anisotropy_constant_MJ_per_m3": -0.037, "anisotropy_energy_meV_per_magnetic_atom": -0.016, "easy_plane_at_right_angles_to": "c", "direction_is_clear_of_the_k_point_error": true, "orbital_moments_μB": {"spins along c": {"Ti": -0.007, "Co": 0.042}, "spins along a": {"Ti": -0.007, "Co": 0.04}}}, "structure": {"cell": {"a": 3.028, "c": 15.175}, "sites": [["Ti", "4e", 0, 0, 0.4024], ["V", "4e", 0, 0, 0.2071], ["Co", "2a", 0, 0, 0]], "relaxed_in": "r²SCAN", "starting_structure": "a calculated one from the Alexandria database"}, "ground_state": {"method": "r²SCAN", "program": "dft", "energy_above_hull_meV_per_atom": 18, "magnetic_order": "antiferromagnetic", "kind_of_order_is_decided_in_this_method": false}, "notes_on_the_results": {"notes": ["In the calculated order, spins are parallel out to 6.77 Å, and opposed in all of the Co–Co pairs at 7.88 Å and in none at 8.56 Å. The real crystal's pattern can be another.", "Spin–orbit coupling is added to the collinear state by second variation. In r²SCAN the spin moments within atomic spheres are Ti ±0.20, V ±0.06, Co ±1.21 μB.", "The spins lie in the plane at right angles to c. Along c they cost 0.0160 meV per magnetic atom more, so K = −0.0369 MJ/m³, to within about 0.0022 from the k-points and how they are summed.", "In meV per magnetic atom, the energy along a less that along c is made of −0.0103 from spin–orbit coupling in second variation with smearing, +0.0015 from removing the smearing and −0.0071 from the dipolar fields between the atoms (without a sample's shape). Half the change in each element's spin–orbit energy is Ti +0.0079, V −0.0021, Co −0.0160. That splits what two elements cause together equally between them, and would add up to the first part if second order were exact.", "Orbital moments are means over a site's atoms, projected on orthogonalised (Löwdin) atomic orbitals, in second variation, and positive where parallel to the atom's spin.", "The dipolar part is summed over the spin density of the run without spin–orbit coupling. It leaves out each atom's field on itself, taking an atom to be all the points that lie nearest to it. With touching spheres as the atoms, it would be −0.0062 meV per magnetic atom, in place of −0.0071.", "In its projected form, r²SCAN sees the spin density only along the direction that is being tested, so a tilt of the spins away from that direction has no exchange field.", "The finest k-mesh has 2,304 points. The directions' energies are summed on it by tetrahedra, which have no smearing but converge more slowly with the k-mesh. The density, the spin and orbital moments and the elements' shares have a Gaussian smearing of 0.1 eV. The PAW data and the cutoff, of 561 eV, are the defaults of the DFT code.", "The remaining notes are on the crystal's structure and ground state.", "The magnetic order is undecided, since the lowest states are too close to rank with confidence."]}, "run_times": {"this_property": ["r²SCAN single point (10 atoms, 288 k-points, spin-polarised): 17 s on 4 vCPUs (Intel Xeon).", "NumPy and SciPy, dipolar sum over the spin density: 3 s on 4 vCPUs (Intel Xeon).", "r²SCAN single point with force-theorem magnetic anisotropy, continued from the converged state (10 atoms, 288 k-points, 2,304-point k-mesh for the non-self-consistent bands, spin-polarised): 4.0 min on 4 vCPUs (Intel Xeon).", "Together these used 17 vCPU-minutes."]}}